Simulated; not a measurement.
{"formula": "Sc5Ge4", "space_group": "C2/m", "property": "plasma frequency and Fermi velocity", "method": {"name": "r²SCAN", "program": "The DFT code and BoltzTraP2 26.3.1", "known_error": "In our tests on 28 metals, its plasma frequencies missed the measured ones by 13% in the median and were mostly too high, most of all in the magnets Fe and FeSn, at 1.7 and 2.6 times the measured."}, "notes": ["BoltzTraP2 interpolated the bands from 2286 irreducible k-points. The sums over the Fermi surface are at 300 K, without spin–orbit coupling. The plasma frequency is Drude's, unscreened. All electrons are taken to have one mean free path λ, which isn't calculated. Correlations that make electrons heavier are left out.", "These are the figures of the magnetic order that is given, and can change much with that order."], "caution": "The crystal's structure or ground state is in some doubt; see the notes after the results.", "structure": {"cell": {"a": 10.14, "b": 4.078, "c": 9.277, "beta": 112.58}, "sites": [["Sc", "2a", 0, 0, 0], ["Sc", "4i", 0.0944, 0, 0.3899], ["Sc", "4i", 0.2449, 0, 0.8319], ["Ge", "4i", 0.3652, 0, 0.3903], ["Ge", "4i", 0.4537, 0, 0.1618]], "relaxed_in": "r²SCAN", "starting_structure": "a calculated one from the Alexandria database"}, "values": {"plasma_frequency_eV": 2.0, "rms_fermi_velocity_1e5_m_per_s": 2.82, "resistivity_times_mean_free_path_1e-16_ohm_m2": 37.3, "lowest_plasma_frequency_eV": 1.62, "highest_plasma_frequency_eV": 2.58, "resistivity_times_mean_free_path_along_best_axis_1e-16_ohm_m2": 22.7, "resistivity_times_mean_free_path_along_worst_axis_1e-16_ohm_m2": 55.3, "spin_polarisation_of_current_percent": 0}, "ground_state": {"method": "r²SCAN", "program": "dft", "energy_above_hull_meV_per_atom": 89, "magnetic_order": "ferromagnetic"}, "notes_on_the_results": {"notes": ["The plasma frequency is 2.58 eV at 5° from c, 1.66 along b and 1.62 at 5° from the normal to the bc plane, with a root mean square of 2.00.", "The resistivity times λ is 22.7 × 10⁻¹⁶ Ω m² along c, 54.8 along b and 55.3 normal to the bc plane, with a harmonic mean of 37.3.", "The mean plasma frequency is 1.42 eV for the majority spin and 1.41 eV for the minority spin, which add in squares. In these sums the two spins have 0.22 and 0.16 states per eV and atom, with root-mean-square velocities of 2.65 and 3.05 × 10⁵ m/s. With one relaxation time, the current's spin polarisation is 0%.", "The remaining notes are on the crystal's structure and ground state.", "The crystal lies 89 meV per atom above another structure of this formula, one from the Materials Project in space group Pnma.", "DFT often gives a metal weak moments that the real one lacks, so this one's may not be real."]}, "run_times": {"this_property": ["r²SCAN single point with band energies, 8 runs (9 atoms, 576 k-points, spin-polarised): from 32 s (bands at 320 k-points) to 72 s (bands at 1,143 k-points) on 16 vCPUs (AMD EPYC), summing to 6.5 min.", "BoltzTraP2, band interpolation and Boltzmann transport, 4 runs (9 atoms, 12 bands): from 5 s (134 irreducible k-points) to 38 s (2,286 irreducible k-points) on 4 vCPUs (AMD EPYC), summing to 58 s.", "Together these used 1.8 vCPU-hours."]}}